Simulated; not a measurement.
{"formula": "YCo2SnC", "space_group": "Cmcm", "property": "electric field gradients and quadrupole couplings", "method": {"name": "r²SCAN", "program": "dft", "known_error": "In our tests on 74 crystals, 83 quadrupole couplings of various elements lay typically 10% from the measured ones, and within 25% four times in five, though small ones can be far off."}, "notes": ["The gradients are for atoms at rest. Vzz is the tensor's principal value of largest size. A coupling is the size of eQVzz/h, for the isotope's tabulated quadrupole moment Q (Stone, IAEA, INDC(NDS)-0833, 2021).", "Spin–orbit coupling is left out, which can move the gradients at and beside Sn. In our tests it moved some heavy elements' by next to nothing, and Bi's in Bi₂Se₃ by over half.", "The remaining notes are on the crystal's structure and ground state.", "r²SCAN puts the magnetic metals Cr, Fe and Co too low in energy beside many of their compounds, so one that has been made can seem unstable, most of all where that element is among its competing phases."], "caution": "Some of these results are doubtful; see the notes after them.", "values": {"sites": {"Y": {"Vzz_1e21_V_per_m2": 3.26, "asymmetry": 0.96}, "Co": {"Vzz_1e21_V_per_m2": 5.71, "asymmetry": 0.3, "Vzz_axis": "along b", "isotope": "59Co", "quadrupole_coupling_size_MHz": 58.0, "highest_NQR_line_MHz": 12.3}, "Sn": {"Vzz_1e21_V_per_m2": 8.0, "asymmetry": 0.2}, "C": {"Vzz_1e21_V_per_m2": -3.43, "asymmetry": 0.29}}}, "structure": {"cell": {"a": 3.892, "b": 11.185, "c": 7}, "sites": [["Y", "4c", 0, 0.4537, 0.25], ["Co", "8f", 0, 0.149, 0.0573], ["Sn", "4c", 0, 0.7315, 0.25], ["C", "4a", 0, 0, 0]], "relaxed_in": "r²SCAN", "starting_structure": "a calculated one, made by putting other elements into a structure from the Materials Project or the Crystallography Open Database and relaxing it with the learned potential PET-OMat"}, "ground_state": {"method": "r²SCAN", "program": "dft", "energy_above_hull_meV_per_atom": 91, "magnetic_order": "none"}, "notes_on_the_results": {"notes": ["By Löwdin's projections, Co's d orbitals hold 7.92 electrons, and dxy + dx²−y² − (dxz + dyz)/2 − dz² is +0.38, with z along the axis of Vzz. These counts move charge from anions to cations, so they compare only between sites with like neighbours, and to about 0.03 electron. A positive imbalance makes Vzz more positive, but uneven p orbitals, which aren't counted, often outweigh it.", "At Y, Sn and C, a coarser mesh of k-points may change the gradient by up to a quarter, or by 0.04 × 10²¹ V/m² where it is small.", "Where the asymmetry is near 1, Vzz's sign and axis say little."]}, "run_times": {"this_property": ["r²SCAN single point with electric field gradients, 2 runs (10 atoms): 18 s (2,700 k-points) and 18 s (1,344 k-points) on 16 vCPUs.", "r²SCAN single point (10 atoms, 540 k-points): 44 s on 4 vCPUs (Intel Xeon).", "Together these used 13 vCPU-minutes."]}}